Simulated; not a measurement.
{"formula": "Ba2ZnS3", "space_group": "Pnma", "property": "Seebeck coefficient against doping and temperature", "of": {"carriers": "electrons"}, "method": {"name": "Boltzmann equation at a constant relaxation time, on r²SCAN's bands with spin–orbit coupling and without rVV10", "program": "The DFT code and BoltzTraP2 26.3.1", "known_error": "In our only tests with gaps over 1 eV in r²SCAN, on three oxides and TiCoSb, whose gaps reach 2.2 eV, it fell short of all 14 measured coefficients, typically by a third. Our checks add no k-points between the lines that a note describes, so a value can occasionally be off by several times what they show, above all where many bands cross near an edge, as in a supercell."}, "notes": ["Each mass is that of one parabolic band with as many electrons and the same conductivity or Seebeck coefficient.", "The values without an axis are for grains of all orientations side by side.", "While one sign of carrier conducts, the coefficient depends on how the relaxation time changes with energy, and not on its length. The second set of values has scattering in proportion to the density of states, which in doped crystals missed measurements by more, nearly always falling short, and sometimes had the wrong sign.", "The highest power factor is sought among the dopings of 10¹⁷ to 10²¹ per cm³ that give the coefficient the carriers' own sign, and leave the Fermi level within 0.5 eV of the gap.", "Doping only moves the Fermi level in the static crystal's bands, which is crude at 10²¹ per cm³. Phonon drag and polarons are left out, and whether the crystal can be so doped or so heated isn't calculated.", "The remaining notes are on the crystal's structure and ground state.", "The gap in r²SCAN+rVV10 is typically 20 to 30% too narrow, by our tests."], "values": {"net_doping_per_cm3": [1e+18, 1e+19, 1e+20, 1e+21], "seebeck_coefficient_microvolt_per_K": {"300 K": [-443, -250, -92, -27], "600 K": [-536, -340, -158, -52], "900 K": [-592, -395, -207, -73]}, "seebeck_coefficient_with_scattering_by_density_of_states_microvolt_per_K": {"300 K": [-397, -206, -61, -6], "600 K": [-485, -290, -114, -15], "900 K": [-536, -338, -152, -33]}, "seebeck_coefficient_by_axis_microvolt_per_K": {"a": {"300 K": [-442, -249, -90, -7], "600 K": [-531, -335, -152, -13], "900 K": [-579, -381, -190, -23]}, "b": {"300 K": [-444, -251, -93, -34], "600 K": [-539, -343, -163, -64], "900 K": [-600, -403, -216, -88]}, "c": {"300 K": [-442, -248, -91, -5], "600 K": [-531, -334, -150, -10], "900 K": [-576, -379, -186, -21]}}, "conductivity_over_relaxation_time_1e18_per_ohm_m_s": {"300 K": [0.049, 0.49, 4.8, 38], "600 K": [0.048, 0.48, 4.7, 38], "900 K": [0.046, 0.46, 4.5, 37]}, "conductivity_over_relaxation_time_by_axis_1e18_per_ohm_m_s": {"a": {"300 K": [0.029, 0.29, 2.7, 15], "600 K": [0.028, 0.27, 2.6, 14], "900 K": [0.026, 0.25, 2.4, 13]}, "b": {"300 K": [0.092, 0.92, 9.0, 86], "600 K": [0.091, 0.9, 9.0, 86], "900 K": [0.09, 0.9, 8.9, 86]}, "c": {"300 K": [0.026, 0.26, 2.5, 12], "600 K": [0.025, 0.25, 2.4, 12], "900 K": [0.023, 0.23, 2.2, 11]}}, "fermi_level_above_the_conduction_band_bottom_eV": {"300 K": [-0.07, 0.0, 0.11, 0.45], "600 K": [-0.19, -0.07, 0.09, 0.44], "900 K": [-0.34, -0.16, 0.05, 0.42]}, "conductivity_mass_in_electron_masses": {"300 K": [0.58, 0.58, 0.59, 0.75], "600 K": [0.59, 0.59, 0.6, 0.75], "900 K": [0.61, 0.61, 0.63, 0.77]}, "seebeck_mass_in_electron_masses": {"300 K": [0.68, 0.68, 0.7, 0.92], "600 K": [0.7, 0.7, 0.71, 0.87], "900 K": [0.72, 0.72, 0.73, 0.84]}, "highest_power_factor_over_relaxation_time_1e10_W_per_m_K2_s": {"300 K": 4.1, "600 K": 12, "900 K": 22}, "doping_at_that_power_factor_per_cm3": {"300 K": 5e+19, "600 K": 2e+20, "900 K": 3e+20}, "seebeck_coefficient_at_that_power_factor_microvolt_per_K": {"300 K": -126, "600 K": -131, "900 K": -130}, "gap_of_these_bands_eV": 2.31}, "structure": {"cell": {"a": 12.024, "b": 4.188, "c": 12.596}, "sites": [["Ba", "4c", 0.0114, 0.25, 0.1741], ["Ba", "4c", 0.1732, 0.25, 0.5184], ["Zn", "4c", 0.2551, 0.25, 0.804], ["S", "4c", 0.1354, 0.25, 0.9474], ["S", "4c", 0.2759, 0.25, 0.2091], ["S", "4c", 0.44, 0.25, 0.8602]], "relaxed_in": "r²SCAN+rVV10", "starting_structure": "a measured one from the Crystallography Open Database"}, "ground_state": {"method": "r²SCAN+rVV10", "program": "dft", "energy_above_hull_meV_per_atom": 0, "magnetic_order": "none"}, "notes_on_the_results": {"notes": ["The bands have a gap of 2.31 eV, against a gap of 2.33 eV without spin–orbit coupling.", "The sums count the calculated bands' states within 1.2 eV of the band edges, with BoltzTraP2's limit on the Fermi function's argument (fd._FD_XMAX) set to 60. For the second set, our script finds the mean squared velocity at each energy in bins of 0.005 meV, on up to eight randomly shifted k-meshes.", "BoltzTraP2 interpolated the bands from 238 k-points that symmetry leaves distinct, and misses further points near the edges by about 2 meV. The crystal's lattice planes lie up to 12.6 Å apart, so each k-point near a band edge was put on a line of 12 across the zone, at right angles to those planes. As a check, the sums were repeated with lines of half as many, and with a Fourier series that is smoother from one line to the next, each time with other random shifts. That changes the given tables of Seebeck coefficients and conductivities by 4% or less, with a coefficient's size taken as at least 86 μV/K and at most 500."]}, "run_times": {"this_property": ["r²SCAN single point (24 atoms, 20 k-points): 18 s on 4 vCPUs (AMD EPYC).", "r²SCAN single point (24 atoms, 81 k-points): 11 s on 16 vCPUs (AMD EPYC).", "r²SCAN single point with band energies (24 atoms, 20 k-points, bands at 54 k-points): 19 s on 16 vCPUs (AMD EPYC).", "r²SCAN single point with band energies (24 atoms, 20 k-points, bands at 4 k-points): 19 s on 4 vCPUs (AMD EPYC).", "r²SCAN+SOC single point with band energies, 3 runs (24 atoms, 20 k-points): from 34 s (bands at 20 k-points) to 91 s (bands at 80 k-points) on 16 vCPUs (AMD EPYC), summing to 3.1 min.", "r²SCAN+SOC single point with band energies (24 atoms, 20 k-points, bands at 109 k-points): 16 min on 16 vCPUs (Intel Xeon).", "BoltzTraP2, band interpolation and Boltzmann transport, 3 runs (24 atoms, 26 bands): from 17 s to 21 s (both of those: 238 irreducible k-points) on 4 vCPUs (AMD EPYC), summing to 56 s.", "Together these used 5.4 vCPU-hours."]}}